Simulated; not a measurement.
{"formula": "BaLaAuSe3", "space_group": "P2_1/m", "property": "effective masses", "method": {"name": "r²SCAN+rVV10 without spin–orbit coupling or phonons, as the bare bands' conductivity masses, averaged over each edge's carriers at 300 K", "program": "The DFT code and BoltzTraP2 26.3.1", "known_error": "In our tests against HSE06 with spin–orbit coupling, r²SCAN's mean masses were 8% off for the electrons of 12 semiconductors and 13% off for the holes of nine, which were mostly too light."}, "notes": ["A carrier's mass is the harmonic mean over directions.", "The distance to the next band is the least at one k-point, among the states within 0.1 eV of the edge.", "Spin–orbit coupling on its heavy atoms can change the masses markedly.", "Coordinates of k are in the reciprocal axes of the conventional cell."], "caution": "The crystal's structure or ground state is in some doubt; see the notes after the results.", "structure": {"cell": {"a": 8.909, "b": 4.311, "c": 9.506, "beta": 103.89}, "sites": [["Ba", "2e", 0.1907, 0.25, 0.2395], ["La", "2e", 0.6766, 0.25, 0.1694], ["Au", "2e", 0.0975, 0.25, 0.5863], ["Se", "2e", 0.0977, 0.25, 0.8658], ["Se", "2e", 0.5629, 0.25, 0.8409], ["Se", "2e", 0.7598, 0.25, 0.4899]], "relaxed_in": "r²SCAN+rVV10", "starting_structure": "a calculated one from the Open Quantum Materials Database"}, "values": {"electron_mass_mₑ": 0.5, "electron_masses_by_direction_mₑ": {"along b": 0.37, "at 4° from a": 0.4, "at 4° from the normal to the ab plane": 1.3}, "electron_density_of_states_mass_mₑ": 0.56, "effective_density_of_conduction_states_at_300_K_per_cm3": 1.1e+19, "conduction_bottom_at": "zone-boundary point k = (0, 0, 0.5)", "distance_to_the_next_conduction_band_eV": 0.1, "hole_mass_mₑ": 1.0, "hole_masses_by_direction_mₑ": {"along b": 0.37, "at 4° from the normal to the bc plane": 6.6, "at 4° from c": 30}, "hole_density_of_states_mass_mₑ": 2.8, "effective_density_of_valence_states_at_300_K_per_cm3": 1.2e+20, "valence_top_at": "Γ", "distance_to_the_next_valence_band_eV": 0.42}, "ground_state": {"method": "r²SCAN+rVV10", "program": "dft", "energy_above_hull_meV_per_atom": 53, "magnetic_order": "none"}, "notes_on_the_results": {"notes": ["The remaining notes are on the crystal's structure and ground state.", "The crystal's relaxation moved far from the starting structure.", "Another structure of this formula, one built by analogy with a form of BaGdAuSe₃, in space group Cmcm, lies 44 meV per atom below the crystal.", "At its size, the gap in r²SCAN+rVV10 is typically 20 to 40% too narrow, by our tests, and can be under half the real one."]}, "run_times": {"this_property": ["r²SCAN+rVV10 single point with band energies, 6 runs (12 atoms, 72 k-points): from 13 s (bands at 65 k-points) to 51 s (bands at 254 k-points) on 16 vCPUs, summing to 3.1 min.", "BoltzTraP2, band interpolation and Boltzmann transport (12 atoms, 3 bands, 475 irreducible k-points): 21 s on 4 vCPUs (AMD EPYC).", "Together these used 51 vCPU-minutes."]}}